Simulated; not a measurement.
{"formula": "Sr2PtGa4Ge3", "space_group": "P-4m2", "property": "relaxed structure and formation energy", "method": {"name": "r²SCAN", "program": "dft", "known_error": "On alloys and other crystals with few anions or none in our tests, it missed measured formation enthalpies by 0.05 eV per atom and volumes by 1.5% on average. Its competing phases and elements may have used any of our builds. Put on one zero, their energies agreed within 0.13 meV per atom in nine of ten, but about one magnetic run in fifty ended in another state."}, "notes": ["A learned potential took the relaxation's first steps, and DFT finished it. No distortion of lower symmetry was looked for, except any that an order of spins or orbitals brings, so the crystal may be unstable against one.", "The values with spin–orbit coupling rest on a further run, with no atom moved. All the others leave it out.", "The hull is built from a list of measured and predicted phases of these elements, in the same method. Most of those were relaxed by a learned potential and then loosely by DFT, which in a few left the potential's cell as it was.", "In our tests the cohesive energies of 22 transition metals missed by 0.4 eV per atom on average, and a compound carries its elements' errors in proportion.", "The states at the Fermi level are averaged over about 0.1 eV.", "A label such as Ga1 counts that element's sites, in the structure's order.", "The formation energy is relative to fcc Sr (ferromagnetic in r²SCAN, unlike the real metal; the moments lower that metal by about 8 meV per Sr atom), fcc Pt, α-Ga and diamond Ge.", "Our list of phases has no other structure of this formula, so none was compared."], "structure": {"cell": {"a": 4.536, "c": 10.283}, "sites": [["Sr", "2g", 0, 0.5, 0.2414], ["Pt", "1a", 0, 0, 0], ["Ga", "1c", 0.5, 0.5, 0.5], ["Ga", "1d", 0, 0, 0.5], ["Ga", "2g", 0, 0.5, 0.8808], ["Ge", "1b", 0.5, 0.5, 0], ["Ge", "2g", 0, 0.5, 0.6294]], "relaxed_in": "r²SCAN", "before_relaxation": {"source": "a calculated one from the Alexandria database", "space_group": "P-4m2", "cell": {"a": 4.59, "c": 10.399}, "sites": [["Sr", "2g", 0, 0.5, 0.2387], ["Pt", "1a", 0, 0, 0], ["Ga", "1c", 0.5, 0.5, 0.5], ["Ga", "1d", 0, 0, 0.5], ["Ga", "2g", 0, 0.5, 0.8836], ["Ge", "1b", 0.5, 0.5, 0], ["Ge", "2g", 0, 0.5, 0.6329]]}}, "values": {"formation_energy_eV_per_atom": -0.492, "energy_above_hull_meV_per_atom": 87, "cohesive_energy_eV_per_atom": 3.72, "band_gap_eV": 0.0, "states_at_fermi_level_per_eV_per_atom": 0.26, "unenhanced_sommerfeld_coefficient_mJ_per_K2_per_mol_of_atoms": 0.61, "density_g_per_cm3": 6.81, "volume_Å3_per_atom": 21.15, "magnetic_order": "none", "formation_energy_with_spin_orbit_eV_per_atom": -0.485, "band_gap_with_spin_orbit_eV": 0.0, "states_at_fermi_level_with_spin_orbit_per_eV_per_atom": 0.26, "dimensions_of_bonding": 3, "is_polar": false, "nearest_neighbours_Å": {"Ga–Ge": 2.58, "Pt–Ga": 2.58, "Sr–Pt": 3.36}, "neighbours": {"Sr": "2 Pt at 3.36 Å, 6 Ge (2 at 3.36 and 4 at 3.47 Å) and 8 Ga (4 at 3.44 and 4 at 3.50 Å) [1 more Ge at 3.99 Å]", "Pt": "4 Ga at 2.58 Å, 4 Ge at 3.21 Å and 4 Sr at 3.36 Å", "Ga1 and Ga2": "4 Ge at 2.63 Å, 4 Ga at 3.21 Å and 4 Sr at 3.50 Å", "Ga3": "2 Pt at 2.58 Å, 3 Ge (2 at 2.58 and 1 at 2.59 Å) and 4 Sr at 3.44 Å", "Ge1": "4 Ga at 2.58 Å, 4 Pt at 3.21 Å and 4 Sr at 3.36 Å", "Ge2": "5 Ga (1 at 2.59 and 4 at 2.63 Å) and 4 Sr at 3.47 Å [1 more Sr at 3.99 Å]"}, "lowest_mixture_of_other_formulas": [{"formula": "SrPtGa6", "space_group": "P4/mmm", "share_of_atoms": 0.4, "formation_energy_eV_per_atom": -0.552, "structure_is_from": "OQMD"}, {"formula": "Sr3Ga4Ge6", "space_group": "C2/m", "share_of_atoms": 0.325, "formation_energy_eV_per_atom": -0.468, "structure_is_by_analogy": true}, {"formula": "Sr2PtGe3", "space_group": "Fmmm", "share_of_atoms": 0.15, "formation_energy_eV_per_atom": -0.827, "structure_is_from": "Alexandria"}, {"formula": "SrPtGe3", "space_group": "I4mm", "share_of_atoms": 0.125, "formation_energy_eV_per_atom": -0.657, "structure_is_from": "the Materials Project"}], "energy_above_that_mixture_meV_per_atom": 87}, "notes_on_the_results": {"notes": ["No moments survive from a start with parallel spins.", "Its electrons could fill whole bands, but these overlap the next by at least 0.70 eV."]}, "run_times": {"relaxation_and_ground_state": ["The learned potential PET-MAD, first guess at the structure, which DFT may not use (10 atoms): 15 s on 4 vCPUs (Intel Xeon).", "r²SCAN single point, 4 runs (10 atoms): from 8 s (144 k-points, light settings) to 24 s (432 k-points) on 4 vCPUs (AMD EPYC), summing to 62 s.", "r²SCAN relaxation, 2 runs (10 atoms, 5 steps): 12 s (192 k-points) and 14 s (432 k-points) on 16 vCPUs.", "r²SCAN single point with band energies (10 atoms, 216 k-points, bands at 121 k-points): 16 s on 16 vCPUs (AMD EPYC).", "r²SCAN single point with density of states (10 atoms, 147 k-points, 1,176-point k-mesh for the density of states): 17 s on 16 vCPUs (AMD EPYC).", "r²SCAN+SOC single point with density of states (10 atoms, 147 k-points, 1,176-point k-mesh for the density of states): 44 s on 16 vCPUs (AMD EPYC).", "Together these used 33 vCPU-minutes."]}}